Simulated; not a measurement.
{"formula": "Ca2Ni3CuSn4", "space_group": "P-4m2", "property": "Bader charges", "method": {"name": "r²SCAN, with Bader's analysis of the density", "program": "our DFT code", "known_error": "In our tests on over 100 crystals, our DFT code's and VASP's mean charges of an element differed by 0.01 e in the median, and by about 0.3 e at most, in perchlorates, where our DFT code's match a calculation with all the electrons."}, "notes": ["Sites are numbered by element in the order of the structure's list, and are given only where an element's atoms differ by 0.05 e or more.", "A Bader charge is not an oxidation state: in a salt it's usually smaller, and in an alloy it also counts how the atoms share the space.", "Our own script averages the atoms' charges, and gives any maximum of the density on a bond between two like atoms of a non-metal or metalloid to those atoms.", "Electrons between the atoms, as in an electride, count as an atom's unless the density has a maximum there.", "The values leave out spin–orbit coupling."], "structure": {"cell": {"a": 4.404, "c": 10.28}, "sites": [["Ca", "2g", 0, 0.5, 0.2425], ["Ni", "1a", 0, 0, 0], ["Ni", "2g", 0, 0.5, 0.6278], ["Cu", "1b", 0.5, 0.5, 0], ["Sn", "1c", 0.5, 0.5, 0.5], ["Sn", "1d", 0, 0, 0.5], ["Sn", "2g", 0, 0.5, 0.8714]], "relaxed_in": "r²SCAN", "starting_structure": "a calculated one from the Alexandria database"}, "values": {"mean_charges_e": {"Ca": 1.42, "Ni": -0.62, "Cu": -0.36, "Sn": -0.15}, "charges_of_unlike_sites_e": {"Ni1": -0.48, "Ni2": -0.69, "Sn1": -0.02, "Sn2": -0.03, "Sn3": -0.27}, "mean_basin_volumes_Å3": {"Ca": 14.4, "Ni": 18.0, "Cu": 17.1, "Sn": 24.8}}, "ground_state": {"method": "r²SCAN", "program": "our DFT code", "energy_above_hull_meV_per_atom": 31, "magnetic_order": "none"}, "run_times": {"this_property": ["Our DFT code, r²SCAN single point with Bader charges (10 atoms, 432 k-points): 48 s on 4 vCPUs (AMD EPYC)."]}}